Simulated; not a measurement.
{"material": "amorphous Ge₄₅Se₃₉Te₁₆", "nominal_atomic_percent": {"Ge": 45.0, "Se": 39.0, "Te": 16.0}, "how_its_cells_were_made": "A learned potential (a NEP) cooled 6 melts of about 100 atoms (starting temperature 1200 K) at 0.7 K/ps, under 0.3 GPa, and another, PET-MAD, annealed them. VASP, in r²SCAN+rVV10 without spin, then relaxed each glass's atoms and volume at 0 K. The melts were cooled under a load, which was chosen to bring six trial glasses near their measured densities. So fast a quench leaves more disorder than a real glass has, and the composition may really crystallise or unmix.", "cell": "Number 1 of 6. One cell's values scatter about the glass's.", "atoms_in_the_cell": {"Ge": 45, "Se": 39, "Te": 16}, "structure": {"method": "A learned potential's quench, last relaxed in r²SCAN+rVV10 by our DFT code.", "cubic_cell_side_angstrom": 14.104, "positions_angstrom": {"Ge": [[8.97, 3.34, 12.73], [11.1, 13.01, 1.19], [11.57, 4.86, 3.8], [3.89, 7.73, 4.49], [12.13, 2.78, 11.01], [2.28, 8.38, 7.83], [3.2, 3.03, 2.94], [4.71, 11.92, 13.02], [5.86, 4.51, 11.19], [7.56, 5.26, 3.55], [10.48, 9.53, 13.6], [13.37, 0.63, 7.96], [2.23, 5.72, 4.56], [3.17, 9.63, 10.68], [5.55, 3.74, 0.36], [14.09, 4.41, 8.72], [2.75, 13.49, 12.55], [11.6, 8.92, 6.64], [5.24, 9.9, 4.25], [5.86, 8.87, 7.67], [1.06, 5.11, 11.6], [6.11, 2.18, 8.92], [8.01, 6.5, 13.28], [7.93, 3.65, 5.43], [9.84, 1.66, 3.05], [12.82, 13.53, 13.45], [9.26, 8.31, 9.48], [9.66, 1.26, 7.8], [11.37, 5.95, 11.53], [6.79, 10.47, 10.8], [2.13, 14.02, 1.76], [13.82, 8.04, 12.53], [6.88, 1.42, 5.16], [2.63, 2.26, 10.56], [13.58, 1.93, 3.0], [7.19, 13.1, 2.66], [3.16, 11.79, 2.33], [13.44, 8.14, 5.21], [13.92, 10.47, 12.3], [9.73, 5.08, 0.59], [7.08, 12.69, 7.7], [5.37, 11.99, 1.27], [2.62, 2.12, 6.82], [13.99, 10.25, 2.78], [13.44, 11.28, 6.66]], "Se": [[13.14, 7.24, 10.41], [0.74, 13.14, 6.95], [3.89, 0.69, 0.38], [4.35, 7.14, 6.86], [10.3, 3.4, 5.38], [1.38, 6.7, 13.47], [5.58, 6.03, 13.26], [7.85, 3.78, 1.63], [0.25, 11.72, 0.12], [6.11, 9.75, 2.07], [2.0, 1.0, 3.89], [8.27, 8.92, 12.83], [5.24, 1.01, 6.88], [6.75, 12.59, 11.97], [11.91, 7.62, 13.95], [11.44, 3.22, 1.82], [5.89, 1.1, 3.07], [4.26, 9.54, 12.73], [6.86, 7.6, 9.36], [2.68, 3.45, 12.58], [1.19, 4.7, 2.76], [3.99, 0.37, 10.55], [0.21, 1.06, 0.71], [0.9, 10.0, 5.28], [3.03, 3.71, 8.74], [12.98, 9.76, 8.42], [7.09, 9.55, 5.76], [6.65, 2.43, 12.56], [2.78, 7.4, 10.03], [12.94, 4.2, 12.76], [1.29, 11.15, 10.53], [13.33, 7.77, 2.93], [2.22, 9.63, 2.03], [8.34, 5.27, 11.1], [11.39, 13.63, 8.47], [10.28, 1.5, 11.71], [3.68, 3.91, 5.36], [7.88, 0.34, 9.33], [11.31, 11.05, 5.53]], "Te": [[9.65, 6.75, 3.13], [4.52, 10.93, 8.73], [9.83, 7.16, 7.05], [7.3, 4.38, 7.75], [8.74, 13.74, 5.67], [8.89, 11.02, 9.04], [10.43, 10.56, 1.87], [8.82, 0.15, 0.73], [0.11, 1.09, 10.5], [0.67, 6.32, 6.75], [3.93, 12.03, 4.85], [11.92, 13.91, 3.59], [11.43, 11.05, 11.68], [11.32, 4.35, 9.07], [13.72, 2.76, 6.5], [5.22, 6.15, 2.84]]}}, "density": {"method": "The volume that VASP's r²SCAN+rVV10 gave after the learned potential's quench.", "known_error": "It was about 4% under the measured density in 32 chalcogenide glasses and films.", "g_per_cm3": 4.97}, "thermal_conductivity": {"method": "Calculated by the harmonic theory of Allen and Feldman, in r²SCAN+rVV10 without spin, by our plane-wave PAW DFT code. That relaxed the cell's atoms again at its volume, to 0.003 eV/Å, and found its force constants by perturbation theory, at 300 eV and Γ. They were interpolated to 4×4×4 wavevectors. The long-ranged forces of the Born charges are left out in this cell, where the filled and empty levels at that k-point, which may be a defect's, lie within 0.5 eV, and the levels there are smeared by 0.05 eV. A mode's diffusivity sums its couplings to the others by the heat flux, and we gave that sum's delta function a Gaussian's standard deviation of 0.38 meV, which is four spacings of the lower half of the modes. The modes have Bose–Einstein statistics, and the structure is frozen at every temperature. Anharmonicity, the long free paths of sound waves, any electrons' heat and a film's interfaces are left out.", "known_error": "It usually reads low, and it failed its check on changes. For about 35 chalcogenide glasses and films at room temperature, it gave a median of about 0.75 of the measured value, and 0.6 to 1.15 for eight in ten. Most bulk selenides read about 0.7, as did Ge₂Sb₂Te₅, the best-measured film, while one laboratory's films and two Te-rich glasses mostly read high. It followed the changes among bulk Ge–Ga–Se glasses, but among like tellurides it did worse than assuming none. Other temperatures are unchecked, and many such glasses soften or crystallise below 600 K.", "at_300_k_w_per_m_k": 0.165, "along_x_y_and_z_at_300_k_w_per_m_k": [0.16, 0.172, 0.163], "by_temperature_w_per_m_k": {"100 K": 0.15, "150 K": 0.159, "200 K": 0.162, "250 K": 0.164, "300 K": 0.165, "400 K": 0.166, "500 K": 0.166, "600 K": 0.167}}, "run_times": ["r²SCAN+rVV10 relaxation, perturbation theory and Allen–Feldman sums in our DFT code (100 atoms): 772 s on 16 vCPUs (AMD EPYC)."]}